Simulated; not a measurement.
{"formula": "In4SnTe3", "space_group": "I4/mcm", "property": "orbital make-up of the electronic states", "method": {"name": "r²SCAN+rVV10, with Löwdin's projections of the states", "program": "our DFT code", "known_error": "In our tests on 61 crystals, our DFT code and VASP agreed within 0.05 eV on a centre and 1 point on a share nine times in ten, but another choice of orbitals often changes a share by 10 to 60% of itself, and typically moves a centre by 0.1 eV, or by 0.3 for an early metal's d and 0.7 for a metal's p."}, "notes": ["Our DFT code projects the states on free atoms' orbitals, made orthogonal by Löwdin's method, and our own script averages over energy, so counts and shares are approximate.", "A shell's centre is the mean energy of the middle 80% of its filled states, over all its element's atoms, and its marks are the means around their 10% and 90% points. Its count includes its share of the bonds, so a formally empty shell has one too.", "Energies are from the Fermi level, and states are counted down to −17 eV. A shell may have gaps between its marks, so its centre is a mean and needn't be a level. Weight in a distant band can pull a mark far out, and the centre too.", "Densities of states are of both spins, and are converged to about 5%, except beside narrow peaks and in dips. Those at the Fermi level are averaged over about 0.1 eV, so beside a steep edge they take in its tail.", "The rest of the states lies in shells that aren't named, such as most elements' outer s, or in no orbital, as between the atoms.", "These states are calculated without spin–orbit coupling, which would split In 5p, Sn 5p and Te 5p."], "structure": {"cell": {"a": 8.69, "c": 12.648}, "sites": [["In", "16l", 0.1461, 0.6461, 0.1649], ["Sn", "4c", 0, 0, 0], ["Te", "4a", 0, 0, 0.25], ["Te", "8h", 0.3358, 0.8358, 0]], "relaxed_in": "r²SCAN+rVV10", "starting_structure": "a calculated one from the Open Quantum Materials Database"}, "values": {"filled_shells": {"In 5s": {"electrons_per_atom": 1.6, "centre_eV": -4.37, "lower_mark_eV": -7.3, "upper_mark_eV": -1.0}, "In 5p": {"electrons_per_atom": 1.4, "centre_eV": null, "lower_mark_eV": null, "upper_mark_eV": -1.4}, "Sn 5s": {"electrons_per_atom": 1.9, "centre_eV": -6.63, "lower_mark_eV": -9.4, "upper_mark_eV": -1.7}, "Sn 5p": {"electrons_per_atom": 1.9, "centre_eV": null, "lower_mark_eV": null, "upper_mark_eV": -1.3}, "Te 5s": {"electrons_per_atom": 1.8, "centre_eV": -11.51, "lower_mark_eV": -12.4, "upper_mark_eV": -7.1}, "Te 5p": {"electrons_per_atom": 4.3, "centre_eV": -3.11, "lower_mark_eV": -6.3, "upper_mark_eV": -1.2}}, "states_at_the_fermi_level_per_eV_per_atom": 0.068, "mean_states_per_eV_per_atom_in_ranges_from_the_fermi_level": {"−1.5 to 0 eV": 0.36, "−0.3 to 0 eV": 0.039, "0 to 0.3 eV": 0.17, "0 to 1.5 eV": 0.49}, "shares_at_the_fermi_level_percent": {"In 5p": 45, "Sn 5p": 18, "Te 5p": 13, "In 5s": 11, "Te 5s": 9, "Sn 5s": 1, "the rest": 3}, "states_at_the_fermi_level_per_eV_per_atom_of_its_element": {"In 5s": 0.015, "In 5p": 0.062, "Sn 5s": 0.003, "Sn 5p": 0.099, "Te 5s": 0.016, "Te 5p": 0.024}}, "ground_state": {"method": "r²SCAN+rVV10", "program": "our DFT code", "energy_above_hull_meV_per_atom": 112, "magnetic_order": "none"}, "notes_on_the_results": {"notes": ["Part of In 5p lies far down, among the s bands, which pull its lower mark down to −11.5 eV, and can pull its centre too, which comes out at −4.62 eV, so neither is given as a value.", "Part of Sn 5p lies far down, among the s bands, which pull its lower mark down to −10.5 eV, and can pull its centre too, which comes out at −4.18 eV, so neither is given as a value.", "Within 1.5 eV of the Fermi level the density of states, per eV and atom and averaged over about 0.1 eV, is highest (0.65) at +1.30 eV. Within 1.5 eV of the Fermi level it is lowest (0.036) at −0.20 eV."]}, "run_times": {"this_property": ["Our DFT code, r²SCAN+rVV10 single point with density of states (16 atoms, 5×5×5 k-mesh, 11×11×11 k-mesh for the density of states): 43 s on 16 vCPUs (AMD EPYC)."]}}